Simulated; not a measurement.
{"step": "Ru(Me-amd)2(CO)* → Ru(Me-amd)(CO)* + Me-amd*", "abbreviations": {"Me-amd": "N,N'-dimethylacetamidinate, C4H9N2"}, "face": "RuAl(100)", "about": "Part of a network of reactions for the thermal atomic layer deposition of RuAl on itself. The slab was cut from the crystal at rev-vdW-DF2's lattice (a = 2.993 Å), and is 8.8 Å thick, with its lowest 57% of atoms held and Al outermost. In rev-vdW-DF2 it had the lowest surface energy of 8 endings of 5 low-index faces that aren't polar, each in its smallest cell, at chemical potentials midway between those of the film's equilibria with its two neighbouring solids. In rev-vdW-DF2's tests of this slab with Cl, CO and an adatom, a finer k-mesh than the energies' moved an energy of adsorption by up to 0.02 eV (0.9%), a wider cell (where the site was the same) by 0.02 eV (0.9%), and more held layers by 0.02 eV (1.2%), where the percentages are of those energies' mean size.", "method": "Plane-wave PAW DFT in our DFT code. rev-vdW-DF2 made the structures and vibrations, from starts that learned potentials proposed, and r²SCAN+rVV10, optB88-vdW and RPBE are single points on those structures. optB88-vdW is close kin to rev-vdW-DF2, so their agreement shows little, and RPBE has no dispersion, so it binds large fragments too weakly. A star marks what is adsorbed. Each fragment is alone in its cell on a clean face, where a film that grows is crowded and rough. Energies are electronic, with no zero-point energy unless they say so. The slab is Al72Ru54, with its lowest 72 atoms held, in a cell of 1.61 nm² by 27.5 Å, with a dipole correction. Its k-mesh is 2×2 shifted for structures and 3×3 for energies, which are extrapolated from a Gaussian smearing of 0.2 eV. Each energy had a search for lower electronic states. rev-vdW-DF2's also tested for a magnet, and the other methods have spin only where it found one. Wavenumbers are with the slab held still, so by the reduced mass the stretch of a bond to one of its atoms is too low, by up to about half where that atom is much the lighter. Reactants and products are each at their lowest found, and apart, from runs that aren't among those timed here. Atoms count as bonded within 1.22 times the sum of their covalent radii plus 0.1 Å, and hollows of different stacking aren't told apart.", "search": "The learned potential PET-MAD began 32 scans, and refined the lowest, which it also tried at 24 other places. Another learned potential climbed from 32 copies of the lowest tops. DFT tried 2 of the lowest paths, and a lower one may exist. Moves between sites and conformers are taken to be faster than the step. One calculator jumped between all these structures, which is the likely cause of any warning on its trajectory's energy.", "known_errors": ["Against 15 barriers of small molecules on Ru, Rh, Ir and NiAl, derived from measurements (three are those of functionals that match molecular beams, one of them RPBE), the mean absolute error was 0.41 eV (46% of the mean size) in rev-vdW-DF2, 0.50 (55%) in r²SCAN+rVV10, 0.35 (39%) in optB88-vdW and 0.16 (18%) in RPBE. On average rev-vdW-DF2 put the 7 from the gas 0.56 eV (77%) too low, the 5 splittings on the surface 0.29 eV (31%) too low and the 3 recombinations 0.28 eV (22%) too high. In rev-vdW-DF2, 29 differences between them of over 0.2 eV (0.87 on average) were 58% off, and 86% had the right sign. So rev-vdW-DF2 missed our pass mark (0.2 eV and 25%, with differences under 50% off and 85% right in sign). RPBE met it. Trends between faces are barely tested. No measured case had a halogen, a precursor or a large ligand, or was on Mo or a silicide.", "In all 26 whole reactions that were checked against tabulated enthalpies (of metal halides, carbonyls and RuO₄), all four methods put the way from the gaseous precursor to the film too far uphill, by a mean 1.6 to 1.9 eV a molecule (47% to 57% of the mean size). Their spread doesn't show this error, and how it's shared among the steps is unknown.", "A random 162 steps were searched again on PET-MAD alone, about three times as hard and from another seed. In rev-vdW-DF2 its top was over 0.1 eV lower (about 14% of a typical barrier) in 24, and that much higher in 11. Only 10 of the lower ones were converged saddles that lead to the products, and those were at most 0.5 eV lower.", "As a test of the program alone, VASP made r²SCAN+rVV10 single points on the same structures for 1099 steps of smaller fragments without spin. Its barriers differed from our DFT code's by a mean 0.004 eV (0.6% of their mean size), and by at most 0.03."], "outcome": "The top is a saddle that was converged on DFT's forces, with a negative curvature along its mode. DFT relaxations from its two sides gave the structures before and after it. Those could stop at 0.05 eV/Å, so either may be a shelf and no true minimum.", "top_above_the_reactants_eV": {"rev-vdW-DF2": 0.39, "r²SCAN+rVV10": 0.56, "optB88-vdW": 0.35, "RPBE": 0.26, "range": "0.30 eV, 77% of their mean size (0.21 eV without RPBE)"}, "reaction_energy_eV": {"rev-vdW-DF2": -0.76, "r²SCAN+rVV10": -0.59, "optB88-vdW": -0.8, "RPBE": -1.14, "range": "0.55 eV, 67% of their mean size (0.21 eV without RPBE)", "signs": "agree"}, "rates": {"about": "By transition-state theory, at kT/h over the highest in free energy of the top and the two sides, with no tunnelling, diffusion or count of equivalent paths. Where two fragments meet, a constant is per site, and is to be multiplied by both coverages. The adsorbate's atoms vibrate harmonically on a rigid slab, with imaginary modes and those under 50 cm⁻¹ raised to that, which understates the entropy of what is loosely bound.", "°C": [200, 300, 400], "forward": {"rev-vdW-DF2_zero_point_change_to_the_top_eV": -0.04, "rev-vdW-DF2_prefactor_over_the_top_at_300_°C_per_s": "2.1e+13", "log10_rate_constant_per_s": {"rev-vdW-DF2": [9.6, 10.3, 10.8], "r²SCAN+rVV10": [7.8, 8.8, 9.5], "optB88-vdW": [10.1, 10.7, 11.1], "RPBE": [11.0, 11.5, 11.8], "range": [3.2, 2.7, 2.3], "range_without_RPBE": [2.3, 1.9, 1.6]}}, "backward": {"rev-vdW-DF2_zero_point_change_to_the_top_eV": 0.0, "rev-vdW-DF2_prefactor_over_the_top_at_300_°C_per_s": "4.8e+12", "log10_rate_constant_per_s": {"rev-vdW-DF2": [0.4, 2.6, 4.1], "r²SCAN+rVV10": [0.4, 2.6, 4.1], "optB88-vdW": [0.5, 2.6, 4.2], "RPBE": [-2.2, 0.5, 2.3], "range": [2.7, 2.1, 1.9], "range_without_RPBE": [0.1, 0.0, 0.1]}}}, "in_rev-vdW-DF2": {"apart": {"Ru(Me-amd)2(CO)*": "Ru to 4 Al; N to 1 Al (×4)", "Ru(Me-amd)(CO)*": "Ru to 4 Al and 1 Ru; N to 1 Al (×2); C to 1 Al; O to 1 Al", "Me-amd*": "N to 1 Al (×2)"}, "along_the_path": {"before": {"eV_against_the_top_on_the_structures_mesh": -0.33, "parting_Ru1–N12_Å": 2.24, "bonded": "Ru to 4 Al; N to 1 Al (×4)"}, "top": {"eV_against_the_top_on_the_structures_mesh": 0.0, "parting_Ru1–N12_Å": 2.96, "bonded": "Ru to 4 Al and 1 Ru; N to 1 Al (×4)"}, "after": {"eV_against_the_top_on_the_structures_mesh": -0.07, "parting_Ru1–N12_Å": 3.38, "bonded": "Ru to 4 Al and 1 Ru; N to 1 Al (×4)"}}, "at_the_top": {"bonds_to_the_slab_Å": {"Ru1–Al(s)": [2.39, 2.6, 2.87, 2.99], "Ru1–Ru(s)": [3.02], "N6–Al(s)": [1.94], "N12–Al(s)": [2.04], "N21–Al(s)": [1.96], "N27–Al(s)": [1.96]}, "own_bonds_Å": {"C2–N6": 1.46, "N6–C7": 1.34, "C7–C8": 1.51, "C7–N12": 1.34, "N12–C13": 1.46, "Ru1–N21": 2.2, "C17–N21": 1.47, "Ru1–C22": 2.16, "N21–C22": 1.41, "C22–C23": 1.51, "C22–N27": 1.39, "N27–C28": 1.47, "Ru1–C32": 1.84, "C32–O33": 1.18}, "bader_charge_e": -2.97, "bader_charges_e": {"Ru1": -0.4, "C2": 0.32, "N6": -1.35, "C7": 1.0, "C8": 0.01, "N12": -1.31, "C13": 0.31, "C17": 0.32, "N21": -1.26, "C22": 0.69, "C23": 0.04, "N27": -1.3, "C28": 0.32, "C32": 0.74, "O33": -1.18}, "work_function_eV": {"clean": 3.39, "with_it": 3.17}, "d_band_centre_of_the_bonded_atoms_when_clean_eV": -1.23, "largest_move_of_a_slab_atom_Å": 0.34, "wavenumbers_cm-1": "31i 53 58 66 82 89 99 102 111 119 125 150 158 172 180 196 214 219 226 234 243 255 277 285 287 321 355 365 374 440 443 448 456 484 507 522 524 560 592 617 766 816 934 967 998 1000 1013 1029 1070 1073 1079 1086 1089 1101 1109 1133 1140 1148 1271 1293 1341 1358 1361 1373 1387 1397 1398 1403 1413 1422 1425 1433 1438 1441 1444 1451 1453 1464 1465 1490 1824 2880 2888 2889 2897 2907 2938 2939 2942 2950 2956 2972 2984 2985 3012 3029 3033 3061 3082", "structure_Å": "Ru1 0.00 0.00 1.78; C2 4.36 2.60 2.90; H3 5.39 2.46 3.28; H4 3.69 2.81 3.75; H5 4.36 3.48 2.25; N6 3.90 1.45 2.11; C7 3.53 0.35 2.78; C8 3.81 0.24 4.26; H9 4.03 -0.80 4.55; H10 4.66 0.86 4.56; H11 2.93 0.57 4.83; N12 2.86 -0.64 2.16; C13 2.60 -1.86 2.92; H14 2.00 -1.66 3.82; H15 3.53 -2.37 3.22; H16 2.04 -2.54 2.28; C17 -2.92 0.39 2.89; H18 -2.33 0.93 3.64; H19 -3.76 -0.14 3.37; H20 -3.33 1.15 2.21; N21 -2.11 -0.55 2.10; C22 -1.26 -1.41 2.82; C23 -1.40 -1.48 4.32; H24 -0.48 -1.86 4.78; H25 -2.22 -2.16 4.61; H26 -1.60 -0.50 4.77; N27 -0.68 -2.48 2.16; C28 -0.28 -3.62 2.98; H29 -1.14 -4.06 3.52; H30 0.50 -3.39 3.73; H31 0.12 -4.41 2.32; C32 0.47 1.24 3.06; O33 0.84 2.10 3.78; Ru(s) -0.21 -0.49 -1.20; Al(s) -0.31 1.71 0.13; Al(s) 2.06 -0.52 0.28; Al(s) -2.32 -0.50 0.15; Al(s) -0.30 -2.54 0.23; Al(s) 3.97 1.60 0.18"}}, "notes": ["Whatever has over nine atoms other than H is in a wider cell than the rest. Each energy is taken against its own cell's clean slab."], "run_times": ["a search for a fragment's poses with the learned potential PET-MAD (159 atoms): 2,907 s on 16 vCPUs (Intel Xeon).", "a search for a step's saddles with the learned potential PET-MAD (159 atoms): 3,498 s on 16 vCPUs (Intel Xeon).", "rev-vdW-DF2 search for a saddle and its ends in our DFT code, with the learned potential PET-MAD choosing the steps, 2 runs (159 atoms): 1,072 to 3,762 s each on 16 vCPUs (AMD EPYC).", "rev-vdW-DF2 relaxation of a slab in our DFT code (126 atoms): 84 s on 16 vCPUs (AMD EPYC).", "rev-vdW-DF2 single point on a slab in our DFT code, with a search for lower electronic states, 3 runs (126 to 159 atoms): 52 to 442 s each on 16 vCPUs (AMD EPYC).", "r²SCAN+rVV10 single point on a slab in our DFT code, with a search for lower electronic states, 2 runs (126 to 159 atoms): 222 to 325 s each on 16 vCPUs (AMD EPYC).", "optB88-vdW single point on a slab in our DFT code, with a search for lower electronic states, 2 runs (126 to 159 atoms): 91 to 92 s each on 16 vCPUs (AMD EPYC).", "RPBE single point on a slab in our DFT code, with a search for lower electronic states, 2 runs (126 to 159 atoms): 63 to 107 s each on 16 vCPUs (AMD EPYC, Intel Xeon).", "searches for saddles and their ends with a learned potential, and not DFT (159 atoms): 13 s on one shared H100.", "rev-vdW-DF2 force constants of an adsorbate by finite differences in our DFT code, 6 runs (159 atoms): 815 to 3,153 s each on 16 vCPUs (AMD EPYC, Intel Xeon)."]}